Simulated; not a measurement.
{"material": "amorphous Zr₄₂Hf₂₄Al₁₈Ta₁₆ oxide", "family": "amorphous high-κ oxides", "design": {"base": "Zr", "second": "Al", "second_percent": 18, "third": "Ta", "third_percent": 16, "fourth": "Hf", "fourth_percent": 24, "nitrogen": 0}, "nominal_atomic_percent": {"Al": 6.02, "Hf": 8.03, "O": 66.56, "Ta": 5.35, "Zr": 14.05}, "method": "One cell of this glass, which learned potentials quenched from the melt and DFT then relaxed. One cell's values scatter about the glass's. Springs kept the hot anions from pairing. So fast a quench leaves more disorder than a real glass has, and the composition may really crystallise or unmix. VASP then calculated the cells in r²SCAN+rVV10 at one k-point, without spin. A cell counts as relaxed if no force is over 0.15 eV/Å. A learned potential proposes how the ions follow a strain or a field, and directions in which it slides are pinned. That can leave one cell's modulus a fifth too high. The moduli are Voigt's averages, an upper bound. Neighbours are counted within 1.32 times the cation's usual distance to its three nearest anions, and their means are over the cations. The mean bond length averages each kind of bond's median. The formation energy is from the elements' crystals and molecules, whose runs had their own cutoff and k-meshes, with no correction. The electrons' responses are plain r²SCAN's. The spectrum is of independent electrons on a finer mesh, with the empty bands raised by HSE06's shift. Tauc's line is fitted where α is 30,000 to 200,000 per cm, and no gap is given where it ends well below the cells' lowest transitions. The index is at 633 nm, from ε∞ in a finite field, with that spectrum's dispersion.", "check_against_measurements": {"summary": "Against measurements on dense films and bulk glasses of oxides and oxynitrides, this method's mean error, and its root-mean-square error in a change, were: density 1% low and 5% (45 cases); Young's modulus 18% low and 21% (29 cases); index 1% high and 3% (34 cases); dielectric constant κ 3% low and 37% (76 cases); Tauc gap 13% low and 23% (31 cases, and 1 with no value). Over amorphous materials of all sorts, they were 1% high and 2% for 50 bond lengths, and 1% high and 13% for 53 coordination numbers. No formation energy or thermal conductivity was compared.", "properties": {"density": {"bar": "met", "least_change_taken_as_resolved": "12%"}, "Young's modulus": {"bar": "missed, with an error in a change of 21% (23% among films), against a bar of 11% and 64% for predicting no change", "least_change_taken_as_resolved": "26%"}, "refractive index": {"bar": "missed, with an error in a change of 4.1% among films, against a bar of 3.5% and 19% for predicting no change", "least_change_taken_as_resolved": "7%"}, "dielectric constant κ": {"bar": "missed, with an error in a change of 37% (45% among films), against a bar of 15% and 90% for predicting no change", "least_change_taken_as_resolved": "57%"}, "Tauc gap": {"bar": "missed, with an error in a change of 23%, against a bar of 9% and 39% for predicting no change", "least_change_taken_as_resolved": "26%"}, "mean bond length": {"bar": "missed, with an error in a change of 2.7% among films, against a bar of 2% and 22% for predicting no change", "least_change_taken_as_resolved": "4%"}, "mean coordination number": {"bar": "missed, with an error in a change of 13% (15% among films), against a bar of 10% and 69% for predicting no change", "least_change_taken_as_resolved": "17%"}}}, "known_limit": "In the comparison with measurements, five of nine films with much La or Zr had a calculated κ of 1.6 to 1.8 times the measured one, though two of LaLuO₃ had a third too little. So a rise in κ that comes from adding either may not be real.", "atoms_in_the_cell": {"Al": 6, "Hf": 8, "O": 68, "Ta": 6, "Zr": 14}, "density_g_per_cm3": 6.549, "mean_coordination": 6.118, "mean_bond_length_angstrom": 2.066, "formation_energy_ev_per_atom": -3.454, "static_dielectric_constant": 18.155, "refractive_index": 2.074, "tauc_gap_ev": 4.789, "electronic_dielectric_constant": 4.16, "hse06_gap_between_levels_at_gamma_ev": 4.78, "failures": ["It gave no elastic constants. They came out unstable, which this method's noise can cause."], "structure_from_the_learned_potential": {"cubic_cell_side_angstrom": 10.867, "positions_angstrom": {"Al": [[0.944, 3.031, 6.376], [6.569, 5.208, 7.722], [3.334, 2.22, 4.731], [8.241, 2.897, 9.005], [7.486, 4.385, 3.569], [3.494, 3.284, 9.716]], "Hf": [[5.394, 8.381, 8.678], [10.381, 9.135, 6.493], [2.245, 1.518, 1.415], [4.502, 10.333, 3.154], [3.383, 7.348, 0.908], [9.48, 3.634, 0.823], [2.904, 0.824, 7.746], [2.983, 8.756, 6.45]], "O": [[7.766, 3.939, 10.538], [4.962, 8.06, 10.544], [5.662, 1.058, 4.186], [5.124, 4.705, 6.823], [10.215, 6.965, 6.957], [3.126, 4.682, 8.755], [1.521, 2.431, 7.894], [7.505, 8.345, 9.028], [6.107, 6.055, 9.14], [6.528, 10.218, 10.564], [4.6, 8.578, 2.064], [9.581, 0.281, 10.242], [8.011, 0.002, 4.616], [0.309, 6.287, 4.13], [1.441, 4.719, 6.268], [6.39, 1.764, 1.522], [6.605, 10.197, 2.611], [3.106, 0.987, 3.515], [10.116, 5.322, 1.49], [4.074, 1.979, 6.346], [2.083, 2.602, 10.527], [6.924, 1.31, 6.595], [6.069, 10.168, 7.917], [5.017, 3.324, 10.629], [7.182, 1.535, 9.481], [4.312, 3.649, 4.401], [6.335, 5.517, 4.676], [4.097, 7.329, 7.572], [9.608, 6.57, 10.078], [7.279, 3.617, 7.66], [9.073, 8.368, 5.034], [3.554, 9.763, 8.262], [9.265, 1.561, 8.041], [8.577, 10.209, 6.951], [1.074, 0.13, 8.415], [2.788, 6.988, 5.487], [10.772, 2.069, 0.881], [7.936, 6.168, 7.098], [7.403, 2.861, 4.603], [10.416, 8.991, 2.833], [6.08, 4.475, 2.344], [7.008, 6.699, 0.95], [4.103, 1.644, 9.103], [10.601, 0.182, 5.471], [1.6, 2.107, 5.043], [2.944, 3.347, 2.13], [7.219, 7.925, 3.463], [3.999, 0.527, 1.146], [6.495, 8.132, 6.256], [10.841, 8.826, 0.126], [1.43, 7.259, 1.706], [3.392, 6.248, 3.077], [8.898, 0.386, 2.429], [8.558, 8.793, 1.397], [0.802, 0.594, 2.669], [9.916, 3.335, 9.622], [9.962, 8.911, 8.574], [8.391, 3.152, 2.478], [2.572, 10.755, 5.967], [2.428, 7.831, 10.143], [4.675, 9.586, 5.088], [4.187, 5.53, 0.798], [2.542, 9.487, 3.366], [10.093, 3.268, 5.979], [1.361, 0.085, 0.088], [1.313, 8.521, 7.522], [8.724, 5.454, 4.398], [1.049, 8.963, 5.112]], "Ta": [[8.57, 9.377, 3.338], [7.406, 6.96, 5.107], [4.179, 4.614, 2.666], [1.418, 10.846, 4.375], [8.98, 7.262, 8.54], [7.293, 1.392, 3.04]], "Zr": [[8.045, 10.601, 8.971], [6.178, 5.125, 0.105], [10.362, 5.422, 5.628], [1.251, 9.22, 9.465], [1.793, 7.485, 3.743], [5.509, 1.228, 10.64], [10.246, 7.288, 1.249], [10.419, 10.603, 1.146], [3.282, 5.519, 7.029], [6.406, 10.252, 5.948], [8.962, 1.416, 6.106], [5.867, 2.905, 6.008], [0.327, 1.73, 9.606], [6.458, 8.618, 1.063]]}}, "structure_relaxed_by_dft": {"cubic_cell_side_angstrom": 10.852, "positions_angstrom": {"Al": [[0.941, 3.035, 6.359], [6.569, 5.193, 7.712], [3.336, 2.213, 4.714], [8.238, 2.889, 8.999], [7.471, 4.387, 3.558], [3.493, 3.284, 9.714]], "Hf": [[5.377, 8.392, 8.658], [10.364, 9.122, 6.486], [2.234, 1.505, 1.414], [4.494, 10.311, 3.14], [3.382, 7.333, 0.892], [9.492, 3.622, 0.821], [2.904, 0.828, 7.734], [2.995, 8.748, 6.431]], "O": [[7.765, 3.91, 10.54], [4.975, 8.026, 10.53], [5.653, 1.046, 4.193], [5.123, 4.693, 6.826], [10.193, 6.971, 6.938], [3.121, 4.671, 8.744], [1.523, 2.428, 7.868], [7.481, 8.349, 9.017], [6.121, 6.033, 9.133], [6.531, 10.197, 10.567], [4.591, 8.551, 2.064], [9.578, 0.267, 10.229], [8.006, 0.025, 4.6], [0.29, 6.301, 4.109], [1.429, 4.726, 6.254], [6.351, 1.759, 1.528], [6.6, 10.18, 2.615], [3.105, 0.975, 3.512], [10.134, 5.302, 1.496], [4.068, 1.963, 6.333], [2.088, 2.583, 10.512], [6.927, 1.322, 6.592], [6.054, 10.188, 7.913], [5.01, 3.315, 10.634], [7.178, 1.533, 9.479], [4.314, 3.639, 4.397], [6.31, 5.506, 4.66], [4.088, 7.317, 7.561], [9.578, 6.554, 10.072], [7.301, 3.615, 7.644], [9.035, 8.358, 5.021], [3.562, 9.747, 8.241], [9.266, 1.555, 8.044], [8.555, 10.189, 6.938], [1.078, 0.128, 8.403], [2.787, 6.978, 5.471], [10.776, 2.055, 0.879], [7.909, 6.171, 7.073], [7.382, 2.866, 4.585], [10.407, 9.024, 2.837], [6.078, 4.459, 2.337], [7.032, 6.673, 0.961], [4.105, 1.65, 9.092], [10.58, 0.193, 5.475], [1.601, 2.115, 5.025], [2.929, 3.325, 2.137], [7.192, 7.923, 3.452], [3.993, 0.498, 1.151], [6.463, 8.129, 6.269], [10.823, 8.799, 0.124], [1.429, 7.254, 1.698], [3.382, 6.23, 3.073], [8.875, 0.396, 2.408], [8.557, 8.778, 1.398], [0.795, 0.608, 2.67], [9.914, 3.334, 9.612], [9.943, 8.894, 8.566], [8.385, 3.147, 2.471], [2.55, 10.745, 5.965], [2.435, 7.815, 10.11], [4.654, 9.577, 5.099], [4.185, 5.513, 0.796], [2.543, 9.477, 3.364], [10.076, 3.262, 5.963], [1.371, 0.065, 0.094], [1.308, 8.522, 7.496], [8.695, 5.457, 4.392], [1.032, 8.955, 5.095]], "Ta": [[8.55, 9.377, 3.336], [7.371, 6.96, 5.101], [4.171, 4.6, 2.652], [1.406, 10.836, 4.373], [8.952, 7.252, 8.532], [7.287, 1.403, 3.033]], "Zr": [[8.037, 10.58, 8.967], [6.181, 5.104, 0.109], [10.342, 5.428, 5.611], [1.244, 9.199, 9.451], [1.796, 7.48, 3.726], [5.497, 1.207, 10.622], [10.221, 7.273, 1.246], [10.408, 10.586, 1.149], [3.274, 5.516, 7.02], [6.396, 10.254, 5.947], [8.952, 1.432, 6.105], [5.852, 2.905, 5.999], [0.328, 1.719, 9.586], [6.457, 8.586, 1.073]]}}, "run_times": ["melt and quench on the learned potential PET-MAD-S 1.6 (with VASP's single points, to correct its pressure), 6 runs (96 to 102 atoms): 5,895 to 7,070 s each on 4 vCPUs (AMD EPYC).", "r²SCAN+rVV10 relaxation in VASP, 6 runs (96 to 102 atoms): 231 to 1,162 s each on 16 vCPUs (AMD EPYC, Intel Xeon).", "r²SCAN response to a field in VASP, 4 runs (96 to 102 atoms): 1,401 to 2,104 s each on 16 vCPUs (AMD EPYC, Intel Xeon).", "r²SCAN+rVV10 force constants in VASP, 4 runs (96 to 102 atoms): 297 to 579 s each on 16 vCPUs (AMD EPYC, Intel Xeon).", "r²SCAN+rVV10 elastic constants in VASP, 5 runs (96 to 102 atoms): 488 to 1,170 s each on 16 vCPUs (AMD EPYC, Intel Xeon).", "HSE06 levels in VASP, 4 runs (96 to 102 atoms): 140 to 292 s each on 16 vCPUs (AMD EPYC, Intel Xeon).", "r²SCAN optical spectrum in VASP, 4 runs (96 to 102 atoms): 431 to 853 s each on 16 vCPUs (AMD EPYC, Intel Xeon).", "r²SCAN+rVV10 elastic constants in VASP, with no result: 878 s on 16 vCPUs (Intel Xeon)."]}